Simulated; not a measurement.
{"formula": "LiYbO2", "space_group": "I4_1/amd", "property": "surface energy and band edges", "of": {"face": "(1 0 3)", "termination": "Li, with O at 0.19 Å and O at 1.12 Å beneath it as cut"}, "method": {"name": "r²SCAN on a slab", "program": "dft", "known_error": "Magnets with a gap are untested, and on ten faces of other crystals ionisation energies were on average 0.8 eV too low in r²SCAN and 0.4 eV off in HSE06, and up to 1.7 and 1.1 too low."}, "notes": ["The slab was started in the crystal's magnetic order, and no other was tried at the face.", "Its f electrons can settle in other orbitals than the crystal's, which isn't checked directly. In our tests that moved a metal's surface energy by about 0.1 J/m², and made an oxide's far too high.", "The moments are sizes, for each element's outermost atoms, however deep those lie. Each is within a sphere whose radius is about 0.4 of its atom's shortest bond, so a change in that bond at the face changes the value by that alone.", "The cut isn't flat, but goes round some atoms.", "The slab's atoms weren't shaken in DFT, so any distortion that orders the orbitals at the face may have been missed. In our tests with a U on six faces whose ions have a choice of orbitals, shaking lowered two surface energies, by 12 and 23%.", "The slab is bare and stoichiometric. A learned potential (PET-OMat) chose its cut and starting positions, from which r²SCAN relaxed it, with its middle held. A reconstruction may have been missed.", "The remaining notes are on the crystal's structure and ground state.", "A real form can lie above another if it is made at high pressure or temperature. DFT can also misrank two forms, as r²SCAN puts rutile above anatase, and hcp Co above bcc.", "r²SCAN binds trivalent Yb too weakly, by about 0.6 eV for each Yb atom beyond its usual error, and divalent YbCl₂ by 0.4, in our tests against measurement. It also puts Yb's filled 4f levels too high, which narrows the gap of a compound of divalent Yb or closes it.", "The ground state's two gaps alone don't show whether spin–orbit coupling has inverted the bands.", "Beside the open 4f shell of trivalent Ce, Eu or Yb, the gap in r²SCAN usually opens at the 4f levels, and was 4 to 8 times too narrow in our tests on five oxides.", "With spin–orbit coupling a gap in r²SCAN is usually too narrow, unless the bands are inverted, so it needn't be nearer the real one than the gap without.", "r²SCAN can choose the wrong magnetic order, or give one to a crystal that really has none."], "caution": "Some of these results are doubtful; see the notes after them.", "structure": {"origin_choice": 2, "cell": {"a": 4.371, "c": 10.03}, "sites": [["Li", "4a", 0, 0.75, 0.125], ["Yb", "4b", 0, 0.25, 0.375], ["O", "8e", 0, 0.25, 0.1498]], "relaxed_in": "r²SCAN", "starting_structure": "a calculated one from the Materials Project", "slab": {"atoms": 192, "thickness_A": 15.9, "surface_cell": {"a": 10.57, "b": 13.66, "gamma": 91.5}}}, "values": {"surface_energy_J_per_m2": 1.04, "ionisation_energy_eV": 4.49, "electron_affinity_eV": 4.08, "gap_at_face_eV": 0.41, "tensile_surface_stress_averaged_over_directions_N_per_m": 0.4, "outer_atoms_move_out_from_slab_middle_A": {"Li": -0.48}, "moment_within_spheres_of_topmost_atoms_μB": {"Yb": 0.9}, "their_moment_within_spheres_in_the_crystal_μB": {"Yb": 0.94}}, "ground_state": {"method": "r²SCAN", "program": "dft", "energy_above_hull_meV_per_atom": 14, "magnetic_order": "ferromagnetic", "kind_of_order_is_decided_in_this_method": false}, "notes_on_the_results": {"notes": ["Relaxing forms new Li–O bonds of 2.16 Å in place of severed ones.", "HSE06 wasn't run on this slab, and so gives no band edges, but it gives the crystal a gap of 4.80 eV.", "The final run, on a finer mesh than the relaxation's, leaves forces of up to 0.13 eV/Å, so the moves are rough.", "The cut breaks 11.1 Yb–O (2.20 to 2.27 Å) and 5.5 Li–O (2.15 to 2.27 Å) bonds per nm², besides 11.1 Li–O (2.71 to 2.81 Å) contacts, for the two new faces together.", "The values leave out spin–orbit coupling, which takes the crystal's gap from 0.41 to 0.30 eV, and can move both band edges. If it inverts the bands, the real face may have states that cross the gap.", "The remaining notes are on the crystal's structure and ground state.", "The crystal lies 14 meV per atom above another structure of this formula, one built by analogy with a form of LiDyO₂, in space group Pnma.", "The magnetic order is undecided, since no other order was obtained on this structure.", "A distortion to a lower symmetry strains the crystal by up to 0.3% and shifts atoms by up to 0.06 Å, which is averaged out in the structure that is given."]}, "run_times": {"this_property": ["The learned potential PET-OMat, first guess at the structure, which DFT may not use (32 atoms): 15 s on 4 vCPUs (AMD EPYC).", "The learned potential PET-OMat, screening and relaxations of candidate slabs, 5 runs: from 12 s (at most 96 atoms) to 6.8 min (at most 200 atoms, 4 faces) on 16 vCPUs (AMD EPYC), summing to 16 min.", "r²SCAN relaxation in a fixed cell, 6 runs (spin-polarised, cell with vacuum): from 4.3 min (96 atoms, 8 k-points, 6 steps) to 21 min (128 atoms, 6 k-points, 5 steps) on 16 vCPUs (AMD EPYC), summing to 52 min.", "r²SCAN single point, 11 runs (spin-polarised): from 25 s (32 atoms, 105 k-points) to 8.9 min (192 atoms, 9 k-points, cell with vacuum) on 16 vCPUs (AMD EPYC), summing to 34 min.", "r²SCAN single point with band energies, 3 runs (spin-polarised, cell with vacuum): from 6.0 min (128 atoms, 15 k-points, bands at 17 k-points) to 16 min (192 atoms, 9 k-points, bands at 14 k-points) on 16 vCPUs (AMD EPYC), summing to 33 min.", "r²SCAN single point with band energies, 2 runs (8 atoms, bands at 1 k-point, spin-polarised): 15 s (64 k-points) and 24 s (180 k-points) on 4 vCPUs (AMD EPYC).", "HSE06 single point with band energies (8 atoms, 64 k-points, bands at 3 k-points, spin-polarised): 6.6 min on 16 vCPUs (AMD EPYC).", "HSE06 single point, with its SCF unconverged, 4 runs (96 atoms, spin-polarised, cell with vacuum): from 40 min to 54 min (both of those: 4 k-points) on 32 vCPUs, summing to 3.2 h.", "Together these used 141 vCPU-hours.", "These runs were for 3 cuts of its faces together."]}}